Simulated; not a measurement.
{"formula": "C28H36N2O4S2", "space_group": "P-1", "property": "orbital make-up of the electronic states", "method": {"name": "r²SCAN+rVV10, with Löwdin's projections of the states", "program": "our DFT code", "known_error": "In our tests on 61 crystals, our DFT code and VASP agreed within 0.05 eV on a centre and 1 point on a share nine times in ten, but another choice of orbitals often changes a share by 10 to 60% of itself, and typically moves a centre by 0.1 eV, or by 0.3 for an early metal's d and 0.7 for a metal's p."}, "notes": ["Our DFT code projects the states on free atoms' orbitals, made orthogonal by Löwdin's method, and our own script averages over energy, so counts and shares are approximate.", "A shell's centre is the mean energy of the middle 80% of its filled states, over all its element's atoms, and its marks are the means around their 10% and 90% points. Its count includes its share of the bonds, so a formally empty shell has one too.", "Energies are from the valence-band top, and states are counted down to −12 eV. A shell may have gaps between its marks, so its centre is a mean and needn't be a level. Weight in a distant band can pull a mark far out, and the centre too.", "The shares of the highest filled and the lowest empty state are means over any states that are degenerate with them. Those within 0.3 eV can differ, since a flatter band nearby can outweigh that state.", "The rest of the states lies in shells that aren't named, such as most elements' outer s, or in no orbital, as between the atoms.", "The remaining notes are on the crystal's structure and ground state.", "In a crystal of molecules, the gap in r²SCAN+rVV10 was typically 35 to 45% narrower than by G₀W₀ in our tests."], "caution": "Some of these results are doubtful; see the notes after them.", "structure": {"cell": {"a": 4.827, "b": 8.577, "c": 16.007, "alpha": 73.79, "beta": 83.6, "gamma": 75.6}, "sites": [["C", "2i", 0.0122, 0.288, 0.1699], ["C", "2i", 0.0136, 0.8052, 0.8961], ["C", "2i", 0.1572, 0.7092, 0.5354], ["C", "2i", 0.2431, 0.1927, 0.2346], ["C", "2i", 0.2313, 0.7049, 0.9644], ["C", "2i", 0.2539, 0.7945, 0.0322], ["C", "2i", 0.313, 0.7188, 0.4585], ["C", "2i", 0.3539, 0.6367, 0.3874], ["C", "2i", 0.3566, 0.1712, 0.6444], ["C", "2i", 0.3502, 0.3407, 0.7509], ["C", "2i", 0.4604, 0.7721, 0.1752], ["C", "2i", 0.4443, 0.9303, 0.4995], ["C", "2i", 0.4643, 0.6903, 0.102], ["C", "2i", 0.4791, 0.8398, 0.4382], ["H", "2i", 0.0164, 0.6268, 0.5663], ["H", "2i", 0.0548, 0.4101, 0.1352], ["H", "2i", 0.0418, 0.8288, 0.0637], ["H", "2i", 0.0708, 0.9234, 0.8614], ["H", "2i", 0.1966, 0.1612, 0.0712], ["H", "2i", 0.1938, 0.0747, 0.2725], ["H", "2i", 0.1952, 0.6864, 0.7949], ["H", "2i", 0.1741, 0.5858, 0.9974], ["H", "2i", 0.1249, 0.3371, 0.7646], ["H", "2i", 0.2624, 0.264, 0.2799], ["H", "2i", 0.2409, 0.8018, 0.2022], ["H", "2i", 0.3154, 0.9128, 0.0001], ["H", "2i", 0.3192, 0.3363, 0.9279], ["H", "2i", 0.3683, 0.4695, 0.7392], ["H", "2i", 0.4528, 0.1638, 0.2016], ["H", "2i", 0.4104, 0.5687, 0.13], ["H", "2i", 0.4424, 0.6719, 0.9323], ["H", "2i", 0.4748, 0.1089, 0.8494], ["O", "2i", 0.181, 0.096, 0.6854], ["O", "2i", 0.24, 0.5335, 0.3755], ["N", "2i", 0.4403, 0.296, 0.6696], ["S", "2i", 0.2123, 0.8523, 0.584]], "relaxed_in": "r²SCAN+rVV10", "starting_structure": "a measured one from the Crystallography Open Database"}, "values": {"filled_shells": {"C 2p": {"electrons_per_atom": 2.8, "centre_eV": -4.77, "lower_mark_eV": -9.1, "upper_mark_eV": -1.8}, "H 1s": {"electrons_per_atom": 0.7, "centre_eV": -4.77, "lower_mark_eV": -9.6, "upper_mark_eV": -2.1}, "O 2p": {"electrons_per_atom": 4.6, "centre_eV": -3.62, "lower_mark_eV": -6.9, "upper_mark_eV": -1.0}, "N 2p": {"electrons_per_atom": 3.4, "centre_eV": -5.73, "lower_mark_eV": -11.5, "upper_mark_eV": -0.9}, "S 3p": {"electrons_per_atom": 3.7, "centre_eV": -3.56, "lower_mark_eV": -7.3, "upper_mark_eV": -1.0}}, "shares_within_0.3_eV_of_the_valence_band_top_percent": {"C 2p": 83, "O 2p": 9, "S 3p": 6, "N 2p": 1, "the rest": 1}, "shares_within_0.3_eV_of_the_conduction_band_bottom_percent": {"C 2p": 64, "O 2p": 21, "S 3p": 11, "N 2p": 2, "the rest": 2}, "shares_of_the_highest_filled_state_percent": {"C 2p": 84, "S 3p": 7, "O 2p": 7, "the rest": 1}, "shares_of_the_lowest_empty_state_percent": {"C 2p": 64, "O 2p": 20, "S 3p": 11, "N 2p": 2, "the rest": 3}}, "ground_state": {"method": "r²SCAN+rVV10", "program": "our DFT code", "energy_above_hull_meV_per_atom": 130, "magnetic_order": "none"}, "notes_on_the_results": {"notes": ["What a shell has below the lowest energy that is counted, as in the 2s bands of N, O and F, is left out, so its count can be short. That limit may run through a band here, so the marks and centres of N 2p may depend on it.", "The remaining notes are on the crystal's structure and ground state.", "Its volume ends 6% smaller than in the measured structure from which it began. The calculation leaves out thermal and zero-point expansion."]}, "run_times": {"this_property": ["Our DFT code, r²SCAN+rVV10 single point with density of states (72 atoms, 54 k-points, 336-point k-mesh for the density of states): 2.9 min on 16 vCPUs (AMD EPYC)."]}}